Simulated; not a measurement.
{"formula": "TlInP2Se6", "space_group": "P-1", "property": "the gap and the moments in HISS, a hybrid with two range separations", "method": {"name": "a middle-range hybrid, starting from the crystal as relaxed in r²SCAN+rVV10", "program": "dft", "run_in": "HISS", "in_general": "HISS has exact exchange only at middle range (Lucero et al., 2012). Spin–orbit coupling and zero-point motion are left out. Allowing for those, in our tests it usually beat HSE06 in main-group semiconductors above 1.5 eV (tetrahedral ones mostly within 0.3), copper and silver halides, and wide-gap ionic crystals, though there it stays too narrow. Narrower gaps were too wide, and transition-metal oxides' by up to 3 eV. The DFT code gives the levels and the moments, and our own scripts find the band edges among them.", "caveats": ["Spin–orbit coupling, which is left out, may narrow this gap. In our tests on 202 insulators with thallium, pooled over methods from PBE and r²SCAN to hybrids and G₀W₀, it took 0.15 eV off the gap in the median, and up to 1.0.", "The authors of HISS fitted its three parameters partly to the band gaps of a small set of solids, and this crystal may have been among them."]}, "notes": ["The DFT code calculated the crystal as relaxed in r²SCAN+rVV10, with no atom moved, in HISS, which has exact exchange only at middle range, on PBE: at most 36%, where two electrons are 0.8 Å apart, and none where they meet or are far apart."], "structure": {"cell": {"a": 6.47, "b": 7.585, "c": 12.169, "alpha": 100.61, "beta": 93.65, "gamma": 113.3}, "sites": [["Tl", "2i", 0.185, 0.3244, 0.0385], ["In", "2i", 0.293, 0.0689, 0.5919], ["P", "2i", 0.0689, 0.6562, 0.2958], ["P", "2i", 0.1996, 0.9485, 0.2458], ["Se", "2i", 0.0545, 0.2848, 0.5383], ["Se", "2i", 0.0944, 0.9788, 0.7758], ["Se", "2i", 0.2003, 0.5556, 0.8321], ["Se", "2i", 0.3292, 0.9146, 0.0897], ["Se", "2i", 0.3585, 0.5775, 0.3152], ["Se", "2i", 0.4685, 0.1587, 0.3898]], "relaxed_in": "r²SCAN+rVV10", "starting_structure": "a measured one from the Crystallography Open Database"}, "values": {"band_gap_by_HISS_in_eV": 2.44, "excess_of_the_least_direct_gap_over_the_band_gap_by_HISS_in_eV": 0.16}, "notes_on_the_results": {"notes": ["Band gap (HISS): 2.44 eV, indirect, from the zone-boundary point k = (0, 0.5, 0) to a point near k = (0, −0.09, 0.4). The least direct gap is 2.60 eV, at the zone-boundary point k = (0, 0.5, 0). Spin–orbit coupling, which is left out, may narrow this gap. In our tests on 202 insulators with thallium, pooled over methods from PBE and r²SCAN to hybrids and G₀W₀, it took 0.15 eV off the gap in the median, and up to 1.0. r²SCAN+rVV10's own gap is 1.77 eV, from a point near k = (0.43, −0.39, 0.52) to a point near k = (0, −0.09, 0.4), and its least direct gap is 1.86 eV. Here k is in the reciprocal axes of the conventional cell."]}, "run_times": {"this_calculation": ["HISS single point with band energies (20 atoms, 18 k-points, bands at 14 k-points): 5.7 min on 32 vCPUs (AMD EPYC)."]}}